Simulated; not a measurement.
{"formula": "PtO2", "space_group": "P6_3mc", "property": "Pockels effect", "method": {"name": "r²SCAN perturbation theory for χ⁽²⁾, the Raman tensors and the Born charges, and r²SCAN+rVV10 finite displacements for the vibrations at Γ, in a clamped cell at 0 K and at low optical frequency", "program": "The DFT code, with our own scripts for combining those by Veithen, Gonze and Ghosez's formula", "known_error": "In our tests on ten bulk crystals with gaps over 1.5 eV in r²SCAN, a main entry was typically 16% from the measured one and 0.6 to 1.3 times it, but three or four times off against films of AlN and GaN, and other entries were rougher."}, "notes": ["r is in Voigt's notation, with x along a and z along c. Symmetry gives the entries that aren't listed, and all change sign in the inverted crystal.", "Each largest value is over all polarisations of the light and directions of the field. The field's sense, which isn't given, is the one that makes r positive, and its parts' signs follow that.", "A field E changes the refractive index n by −n³rE/2.", "The values leave out spin–orbit coupling.", "The remaining notes are on the crystal's structure and ground state.", "In our tests on compounds of Rh, Ir, Pd, Pt or Au with oxygen or a halogen, the gap in r²SCAN+rVV10 was typically 30 to 50% narrower than HSE06's, which may itself be too wide."], "structure": {"cell": {"a": 3.118, "c": 8.246}, "sites": [["Pt", "2b", "1/3", "2/3", 0], ["O", "2a", 0, 0, 0.1133], ["O", "2b", "1/3", "2/3", 0.387]], "relaxed_in": "r²SCAN+rVV10", "starting_structure": "a calculated one from the Materials Project"}, "values": {"largest_r_pm_per_V": 0.92, "largest_n3r_pm_per_V": 11.8, "largest_n3r_over_the_permittivity_along_the_field_pm_per_V": 2.11, "of_the_largest_r": {"light_polarised": "at θ = 21° from z, at any φ", "field": "at θ = 27° from z and at the light's φ", "electrons_part_pm_per_V": 0.95, "ions_part_pm_per_V": -0.03, "clamped_permittivity_along_the_field": 5.58, "vibrations_that_give_most": [{"frequency_cm-1": 557, "part_pm_per_V": 0.24, "kinetic_energy": "93% on O"}, {"frequency_cm-1": 565, "part_pm_per_V": -0.24, "kinetic_energy": "93% on O"}, {"frequency_cm-1": 580, "part_pm_per_V": -0.07, "kinetic_energy": "86% on O and 14% on Pt"}]}, "of_the_largest_n3r": {"light_polarised": "at θ = 63° from z, at any φ", "field": "at θ = 54° from z and at the light's φ", "refractive_index": 2.681, "r_pm_per_V": 0.61, "electrons_part_pm_per_V": 0.6, "ions_part_pm_per_V": 0.01, "vibrations_that_give_most": [{"frequency_cm-1": 557, "part_pm_per_V": 0.53, "kinetic_energy": "93% on O"}, {"frequency_cm-1": 565, "part_pm_per_V": -0.52, "kinetic_energy": "93% on O"}]}, "of_the_largest_n3r_over_the_permittivity": {"light_polarised": "at θ = 63° from z, at any φ", "field": "at θ = 12° from z and at the light's φ", "refractive_index": 2.668, "r_pm_per_V": 0.46, "electrons_part_pm_per_V": 0.47, "ions_part_pm_per_V": -0.01, "clamped_permittivity_along_the_field": 4.12, "vibrations_that_give_most": [{"frequency_cm-1": 557, "part_pm_per_V": 0.14, "kinetic_energy": "93% on O"}, {"frequency_cm-1": 565, "part_pm_per_V": -0.13, "kinetic_energy": "93% on O"}]}, "r_pm_per_V": {"r33": 0.9, "r51": 0.62, "r13": 0.22}, "electrons_parts_pm_per_V": {"r33": 0.95, "r51": 0.59, "r13": 0.22}, "ions_parts_pm_per_V": {"r33": -0.05, "r51": 0.03, "r13": 0.0}, "refractive_indices_for_light_polarised": {"across c": 3.1, "along c": 1.892}}, "ground_state": {"method": "r²SCAN+rVV10", "program": "dft", "energy_above_hull_meV_per_atom": 73, "magnetic_order": "none"}, "notes_on_the_results": {"notes": ["The electrons' response keeps r²SCAN's own gap, which is about 1.7 eV on its k-mesh, though a mesh can miss the band edges. The cell is clamped, as above its acoustic resonances, so the part that a piezoelectric strain adds is left out.", "The remaining notes are on the crystal's structure and ground state.", "The crystal lies 73 meV per atom above another structure of this formula, a measured one (COD 1530633) in space group Pnnm."]}, "run_times": {"this_property": ["r²SCAN DFPT Raman tensors and χ⁽²⁾ with their ground state (6 atoms, 192 k-points, further k-points of its own for the field's response): 27 s on 16 vCPUs (Intel Xeon).", "r²SCAN+rVV10 finite-difference Γ-point phonons with their ground state (6 atoms, 324 k-points): 18 s on 16 vCPUs (Intel Xeon).", "r²SCAN DFPT permittivity and Born charges with their ground state (6 atoms, 324 k-points, further k-points of its own for the field's response): 10 s on 4 vCPUs (AMD EPYC).", "Together these used 13 vCPU-minutes."]}}